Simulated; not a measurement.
{"formula": "MgGa2SnN4", "space_group": "I-42m", "property": "Pockels effect", "method": {"name": "r²SCAN perturbation theory for χ⁽²⁾, the Raman tensors, the Born charges and the vibrations at Γ, in a clamped cell at 0 K and at low optical frequency", "program": "The DFT code, with our own scripts for combining those by Veithen, Gonze and Ghosez's formula", "known_error": "In our tests on ten bulk crystals with gaps over 1.5 eV in r²SCAN, a main entry was typically 16% from the measured one and 0.6 to 1.3 times it, but three or four times off against films of AlN and GaN, and other entries were rougher."}, "notes": ["r is in Voigt's notation, with x, y and z along a, b and c. Symmetry gives the entries that aren't listed, and all change sign in the inverted crystal.", "Each largest value is over all polarisations of the light and directions of the field. The field's sense, which isn't given, is the one that makes r positive, and its parts' signs follow that.", "A field E changes the refractive index n by −n³rE/2.", "The values leave out spin–orbit coupling.", "The remaining notes are on the crystal's structure and ground state.", "The gap in r²SCAN is typically 20 to 30% too narrow, by our tests."], "structure": {"cell": {"a": 4.642, "c": 9.333}, "sites": [["Mg", "2a", 0, 0, 0], ["Ga", "4d", 0, 0.5, 0.25], ["Sn", "2b", 0, 0, 0.5], ["N", "8i", 0.2499, 0.2499, 0.1336]], "relaxed_in": "r²SCAN", "starting_structure": "a calculated one from the Alexandria database"}, "values": {"largest_r_pm_per_V": 0.37, "largest_n3r_pm_per_V": 5.02, "largest_n3r_over_the_permittivity_along_the_field_pm_per_V": 0.5, "of_the_largest_r": {"light_polarised": "at θ = 55° from z and φ = 45° from x", "field": "at θ = 54° from z and φ = 45° from x", "electrons_part_pm_per_V": -0.75, "ions_part_pm_per_V": 1.11, "clamped_permittivity_along_the_field": 10.1, "vibrations_that_give_most": [{"frequency_cm-1": 521, "part_pm_per_V": 0.62, "kinetic_energy": "83% on N and 11% on Ga"}, {"frequency_cm-1": 534, "part_pm_per_V": 0.36, "kinetic_energy": "75% on N and 18% on Mg"}, {"frequency_cm-1": 620, "part_pm_per_V": 0.15, "kinetic_energy": "95% on N"}]}, "r_pm_per_V": {"r63": 0.32, "r41": 0.32}, "electrons_parts_pm_per_V": {"r63": -0.66, "r41": -0.64}, "ions_parts_pm_per_V": {"r63": 0.98, "r41": 0.96}, "refractive_indices_for_light_polarised": {"across c": 2.381, "along c": 2.417}}, "ground_state": {"method": "r²SCAN", "program": "dft", "energy_above_hull_meV_per_atom": 44, "magnetic_order": "none"}, "notes_on_the_results": {"notes": ["The electrons' response keeps r²SCAN's own gap, which is about 1.7 eV on its k-mesh, though a mesh can miss the band edges. The cell is clamped, as above its acoustic resonances, so the part that a piezoelectric strain adds is left out.", "The product n³r is largest for about the same light and field as r.", "The ratio of n³r to the clamped permittivity along the field is largest for about the same light and field as r."]}, "run_times": {"this_property": ["r²SCAN DFPT Raman tensors and χ⁽²⁾ with their ground state (8 atoms, 5×5×5 k-mesh, 9×9×9 k-mesh for the density and further k-points of its own for the field's response): 94 s on 16 vCPUs (AMD EPYC).", "r²SCAN DFPT Γ-point phonons, permittivity and Born charges with their ground state (8 atoms, 128 k-points, further k-points of its own for the field's response): 4 s on one H100 GPU.", "Together these used 25 vCPU-minutes and 4 s of an H100."]}}